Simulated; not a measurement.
{"formula": "MoAlB4", "space_group": "Immm", "property": "optical response and colour of a metal", "method": {"name": "r²SCAN", "program": "dft", "known_error": "In our tests on 21 metals, its reflectance near 633 nm missed the measured one by 4 percentage points in the median, but by 19 to 28 in copper, TiN and AuAl₂, and in an earlier test by 38 in VN."}, "notes": ["The spectrum is that of independent particles, without local fields or spin–orbit coupling. The free electrons' damping isn't calculated, but taken as 0.1 eV. The transitions between bands are smeared by 0.1 eV, and their lifetimes, which would smooth peaks and dips, are left out.", "A reflectance is a flat surface's at normal incidence, and the colour is that of its mirror reflection in daylight. They and ε are means over polarisations. The film is free-standing and has that mean ε, and the sunlight is AM1.5G. The sphere is far smaller than the wavelength, and a value for a range is a mean over photon energy. The dip is the lowest clear local minimum from 390 to 750 nm, and its place is only rough.", "The lowest plasmon is taken as the first energy at which ε₁ rises through zero with an ε₂ under 2, or under 5 if that zero is sharp. The strongest peak of energy loss can lie far higher. Over 8 eV ε₁ often grazes zero, so the plasmon can be many eV wide, and another zero could have counted. Its energy hasn't been tested against measurement."], "structure": {"cell": {"a": 2.973, "b": 5.14, "c": 6.715}, "sites": [["Mo", "2a", 0, 0, 0], ["Al", "2c", 0.5, 0.5, 0], ["B", "8l", 0, 0.3361, 0.2448]], "relaxed_in": "r²SCAN", "starting_structure": "a calculated one from the Open Quantum Materials Database"}, "values": {"unscreened_plasma_energy_of_free_electrons_eV": 5.48, "least_unscreened_plasma_energy_over_polarisations_eV": 4.48, "polarisation_of_plasmon_and_onset": "along c", "lowest_plasmon_eV": 22.49, "interband_onset_eV": null, "reflectance_percent": {"450 nm": 37, "550 nm": 39, "633 nm": 38, "650 nm": 39}, "permittivity_at_633_nm": {"ε1": 4.0, "ε2": 10}, "dip_in_reflectance": {"wavelength_nm": 460, "reflectance_percent": 37}, "interband_ε2": {"0.5 eV": 35, "0.75 eV": 21, "1 eV": 17, "1.25 eV": 14, "1.5 eV": 11, "2 eV": 9.6, "3 eV": 11, "5 eV": 12}, "colour_CIELAB": {"L*": 68, "a*": -2, "b*": 1, "C*": 2}, "sunlight_absorbed_by_an_opaque_piece_percent": 49, "daylight_through_a_10_nm_film_percent": 38, "width_of_hyperbolic_range_eV": 0.0, "absorption_of_a_small_sphere_in_water_um2_per_um3": {"400 to 700 nm": 13, "700 to 1350 nm": 9.0}, "mean_interband_ε2_from_800_to_2500_nm": 18}, "ground_state": {"method": "r²SCAN", "program": "dft", "energy_above_hull_meV_per_atom": 43, "magnetic_order": "none"}, "notes_on_the_results": {"notes": ["The free electrons' plasma energy is 5.48 eV (4.5 along a, 5.5 along b and 6.3 along c). The plasmon is given for light polarised along c, where the crystal conducts best. That polarisation's ε₁ first rises through zero at 1.90 eV, but with an ε₂ of 12 that is too damped to count as a plasmon. The lowest zero that is sharp, or has little loss, is the plasmon at 22.49 eV.", "Up to 8 eV, the mean ε₂ of the transitions between bands has a local peak of 15 at 5.5 eV. For light polarised along c, the ε₂ of the transitions between bands is already over 1 at 0.3 eV, the lowest energy that is looked at, so no onset is given. A clear window, in which it stays under 1 just above the plasmon, is looked for only where the plasmon lies under 5 eV.", "At 633 nm, by axis, ε is 7.1 + 7.9i along a, 4.1 + 11i along b and 0.75 + 12i along c. Depending on the polarisation, it reflects 32% along a, 38% along b and 43% along c, a contrast of 11 points.", "The absorption of a small sphere of it in water has no strong, clear peak between 0.5 and 5 eV, but rises to 32 μm² per μm³ by 5 eV. The sphere's plasmon needs ε₁ near −3.5 and a small ε₂.", "From 5.64 eV to 7.26 eV, ε₁ is negative for one polarisation and positive for another, and that is the widest of several such stretches. But to count as hyperbolic it has to be larger in size than ε₂ in both, and no such range is 0.05 eV wide. Within that stretch it comes nearest at 5.92 eV, where ε is 5.6 + 12i along a, 3.1 + 11i along b and −1.8 + 14i along c."]}, "run_times": {"this_property": ["r²SCAN single point with independent-particle optics (6 atoms, 1,215 k-points, 40 bands, k·p interpolation between the k-points): 35 s on 4 vCPUs (AMD EPYC)."]}}